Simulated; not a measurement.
{"material": "amorphous In₁₄As₅Se₇₂Te₉", "nominal_atomic_percent": {"As": 5.0, "In": 14.0, "Se": 72.0, "Te": 9.0}, "how_its_cells_were_made": "A learned potential (a NEP) cooled 6 melts of about 100 atoms (starting temperature 1200 K) at 0.7 to 2.1 K/ps, under 0.3 GPa, and another, PET-MAD, annealed them. VASP, in r²SCAN+rVV10 without spin, then relaxed each glass's atoms and volume at 0 K. The melts were cooled under a load, which was chosen to bring six trial glasses near their measured densities. So fast a quench leaves more disorder than a real glass has, and the composition may really crystallise or unmix.", "cell": "Number 2 of 6. One cell's values scatter about the glass's.", "atoms_in_the_cell": {"As": 5, "In": 15, "Se": 74, "Te": 9}, "structure": {"method": "A learned potential's quench, last relaxed in r²SCAN+rVV10 by our DFT code.", "cubic_cell_side_angstrom": 14.423, "positions_angstrom": {"As": [[1.23, 5.29, 8.97], [13.85, 0.22, 3.85], [5.74, 9.75, 5.35], [2.44, 11.92, 13.28], [5.78, 6.76, 10.7]], "In": [[13.44, 5.43, 12.01], [10.04, 13.03, 9.98], [5.26, 8.85, 13.66], [13.22, 13.86, 8.02], [6.23, 5.44, 14.01], [10.34, 10.96, 6.57], [11.71, 9.32, 10.77], [2.75, 5.76, 13.02], [0.34, 8.91, 12.92], [12.08, 1.71, 10.87], [8.98, 0.21, 6.42], [0.27, 11.21, 5.52], [5.1, 1.69, 14.14], [0.06, 11.78, 1.59], [13.47, 12.76, 11.77]], "Se": [[9.63, 3.27, 11.38], [1.29, 11.26, 11.27], [12.78, 4.04, 9.54], [4.51, 6.5, 4.57], [2.31, 3.26, 8.32], [11.21, 7.15, 3.78], [10.65, 3.64, 6.15], [8.36, 12.93, 1.63], [9.1, 9.86, 4.52], [1.24, 12.52, 7.7], [4.9, 4.76, 11.69], [9.25, 10.73, 11.39], [13.42, 9.96, 3.41], [7.77, 14.04, 11.04], [8.5, 12.39, 7.7], [8.17, 8.58, 1.52], [4.27, 6.79, 0.66], [2.86, 3.15, 14.41], [2.82, 3.72, 6.03], [14.07, 7.8, 10.56], [5.62, 1.51, 7.53], [3.24, 6.67, 8.61], [7.22, 11.23, 4.24], [10.31, 7.08, 10.84], [9.82, 0.99, 0.56], [11.2, 14.02, 12.28], [11.16, 6.38, 12.89], [1.23, 5.35, 5.4], [7.27, 7.48, 12.58], [12.87, 2.92, 13.36], [12.29, 12.48, 5.77], [10.26, 14.42, 4.11], [5.91, 10.74, 10.57], [7.34, 12.07, 14.19], [2.39, 9.6, 5.38], [0.43, 6.48, 14.12], [12.83, 6.83, 2.0], [1.8, 10.1, 0.5], [0.73, 1.75, 2.56], [4.42, 10.49, 8.84], [7.95, 6.56, 5.67], [13.65, 4.3, 4.79], [12.22, 12.97, 1.07], [4.62, 14.04, 8.71], [3.44, 0.43, 10.54], [6.14, 0.17, 5.69], [5.21, 8.4, 3.39], [0.79, 13.53, 13.93], [12.56, 7.7, 7.08], [4.78, 0.18, 1.88], [8.48, 2.77, 6.12], [8.74, 6.37, 1.21], [3.16, 8.35, 12.04], [3.99, 11.36, 5.23], [4.6, 14.16, 12.48], [14.34, 0.49, 10.23], [0.15, 7.91, 3.13], [7.27, 5.62, 9.23], [2.09, 0.11, 6.8], [12.53, 10.31, 13.13], [9.77, 5.44, 3.25], [0.06, 1.13, 6.14], [10.92, 0.72, 8.47], [0.06, 8.98, 7.22], [5.35, 11.04, 0.58], [12.39, 11.59, 9.49], [1.24, 13.07, 3.65], [7.17, 3.2, 0.2], [6.4, 5.09, 4.57], [13.77, 3.68, 2.53], [7.93, 9.61, 9.81], [1.32, 4.26, 11.18], [10.6, 8.74, 7.93], [10.13, 9.6, 0.5]], "Te": [[6.6, 7.5, 7.54], [5.15, 2.03, 3.52], [10.47, 3.34, 14.06], [3.48, 4.07, 2.29], [7.55, 2.04, 10.65], [2.27, 8.89, 9.49], [10.66, 4.91, 8.45], [10.59, 11.47, 2.28], [8.91, 1.86, 2.87]]}}, "density": {"method": "The volume that VASP's r²SCAN+rVV10 gave after the learned potential's quench.", "known_error": "It was about 4% under the measured density in 32 chalcogenide glasses and films.", "g_per_cm3": 5.03}, "thermal_conductivity": {"method": "Calculated by the harmonic theory of Allen and Feldman, in r²SCAN+rVV10 without spin, by our plane-wave PAW DFT code. That relaxed the cell's atoms again at its volume, to 0.003 eV/Å, and found its force constants by perturbation theory, at 300 eV and Γ. They were interpolated to 4×4×4 wavevectors. The long-ranged forces of the Born charges are left out in this cell, where the filled and empty levels at that k-point, which may be a defect's, lie within 0.5 eV, and the levels there are smeared by 0.05 eV. A mode's diffusivity sums its couplings to the others by the heat flux, and we gave that sum's delta function a Gaussian's standard deviation of 0.34 meV, which is four spacings of the lower half of the modes. The modes have Bose–Einstein statistics, and the structure is frozen at every temperature. Anharmonicity, the long free paths of sound waves, any electrons' heat and a film's interfaces are left out.", "known_error": "It usually reads low, and it failed its check on changes. For about 35 chalcogenide glasses and films at room temperature, it gave a median of about 0.75 of the measured value, and 0.6 to 1.15 for eight in ten. Most bulk selenides read about 0.7, as did Ge₂Sb₂Te₅, the best-measured film, while one laboratory's films and two Te-rich glasses mostly read high. It followed the changes among bulk Ge–Ga–Se glasses, but among like tellurides it did worse than assuming none. Other temperatures are unchecked, and many such glasses soften or crystallise below 600 K.", "cautions": ["Some of these results are doubtful; see the notes after them."], "at_300_k_w_per_m_k": 0.155, "along_x_y_and_z_at_300_k_w_per_m_k": [0.156, 0.141, 0.168], "by_temperature_w_per_m_k": {"100 K": 0.143, "150 K": 0.15, "200 K": 0.153, "250 K": 0.154, "300 K": 0.155, "400 K": 0.156, "500 K": 0.156, "600 K": 0.156}, "notes_on_the_results": {"cautions": ["In this cell, some interpolated modes away from Γ are imaginary, and are left out."]}}, "notes_on_the_results": {"remarks": ["1 of the 6 melts showed Bragg peaks at first, and ended amorphous only when cooled again, faster."]}, "run_times": ["r²SCAN+rVV10 relaxation, perturbation theory and Allen–Feldman sums in our DFT code (103 atoms): 1,107 s on 16 vCPUs (AMD EPYC)."]}